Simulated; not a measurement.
{"material": "amorphous SiO₂/largely crystalline HfO₂ with an oxide layer of Tb, at 10.9×10¹⁴ cations/cm²", "family": "thinner and thicker dipole layers between amorphous silica and largely crystalline hafnia", "design": {"dopant": "Tb", "codopant": null, "share": 50, "cations": 12}, "added_cations_1e14_per_cm2": {"Tb": 10.88}, "method": "Learned potentials made this structure. NEP89 quenched the two films, and PET-MAD relaxed them, and then, with every mass set to 25 u, melted the middle of the stack at 5000 K, held it at 3200 K for 4.5 ps, cooled it to 1400 K in 9 ps and then to 100 K, and relaxed it. r²SCAN in our DFT code at 500 eV (PAW, Γ point, dipole correction) then relaxed it for up to 12 steps, towards 0.12 eV/Å. Atoms tagged 0 stayed where the potentials put them, and those tagged 2 moved as one body. The undoped stacks' and crystalline oxides' values were calculated beforehand in our DFT code, with the same PAW files. A threshold shift is the vacuum step of a blank, which is the same stack with a layer of HfO₂, less this stack's. The learned potential is poor for open 4f shells, so it melted Y in place of Tb, and only the DFT relaxation tells the two apart. There Tb is trivalent, with its 4f electrons held in the core, so their levels are left out of the gap. The blank's layer has as many cations as this one. What HSE06 adds to the blank is taken from a blank with eight. No cell was tested for whether bonds still join the silica to the hafnia.", "check_against_measurements": "At this dose the method failed its check. With La, Al and Y, mean shifts from the blank were 0.37 V off, where predicting no shift gives 0.29, though the three came out in the measured order. From the stack with no layer, which wasn't the check's zero, they were 0.20 V off. The measured values were interpolated or scaled from other doses, and the other elements and quantities are unchecked at this one. No measured shift was compared for Tb.", "limits": "There is no silicon channel, gate metal or fixed charge, and the layer was put at the interface by hand. The potentials have no explicit long-range electrostatics. PET-MAD's energies favour large dipoles more than r²SCAN's do, so it probably exaggerates differences between layers. The slab's free faces can set its gap. The melt's height is fixed by an assumed volume for each oxide, which the added thickness mostly repeats.", "note": "This is one small glass. Its step scatters from glass to glass by 0.6 to 1.2 V, depending on the layer, so only the mean of many is a prediction. A state's shares are as our DFT code divides it among the atoms, and another division would give other shares.", "caution": "Some of these results are doubtful; see the notes after them.", "zero_of_the_shifts": "The blank only adds HfO₂ to HfO₂, which should shift nothing, yet its vacuum step lies 0.41 ± 0.05 V from that of the stack with no layer, for an unknown cause. So the zero of these shifts is unsure by about that much, and those from the blank were mostly more negative than the measured ones.", "threshold_shift_of_all_cells_V": {"mean": -0.633, "standard_error": 0.089, "cells": 128, "mean_from_the_stack_with_no_layer": -0.223}, "r2SCAN": {"vacuum_step_hafnia_less_silica_eV": -0.871, "slab_gap_eV": 4.334, "highest_filled_state_shares": {"O": 0.96, "Si": 0.0, "Hf": 0.01, "Tb": 0.03}, "lowest_empty_state_shares": {"O": 0.6, "Si": 0.11, "Hf": 0.17, "Tb": 0.12}, "threshold_shift_V": -0.737, "largest_force_left_eV_per_angstrom": 0.107, "dopants": {"Tb": {"effective_coordination_number": 5.03, "oxygen_bond_angstrom": 2.277, "share_of_its_oxygens_on_Si": 0.45, "share_of_its_oxygens_on_Hf": 0.39}}, "Si_O_Si_bridges": 41, "oxygens_on_one_Si": 14, "O_O_bonds": 0}, "structure_from_the_learned_potentials": {"cell_angstrom": [10.5, 10.5, 31.0], "elements": "O Si O O O O Si O O O Si O O O Si O O Si O Si O Si O O O Si O Si Si O Si Si O O O O Si O O O O O Si O O O O O Si Si Si Si O O O O O O O O Si O O Si Si Si O O Si O Si O Hf O O O Hf Hf Hf O O O Hf Hf O O O Hf Hf O O Hf O O O O Hf O O Hf Hf Hf O O O O O O Hf O Hf O O O O O Hf O Hf Hf O Hf O Hf O O O O O O Hf O Hf O O O O O Hf Hf O O O O O Tb O O Tb O O O O Tb Tb Tb O Tb O O O O O Tb Tb O Tb O O O Tb Tb O Tb", "tags": "101011110110010110111010100010111101110000100001001010100100000101101100222222211122122112121111122112221122211121212121212121212211221212111211111111111111111111111111111111", "positions_angstrom": [[5.342, 2.96, 12.579], [9.276, 6.598, 8.916], [1.75, 0.012, 10.719], [2.996, 5.014, 5.199], [7.37, 4.491, 13.651], [9.328, 3.335, 16.363], [0.549, 8.686, 12.645], [7.649, 9.492, 10.438], [1.563, 6.036, 6.93], [8.501, 6.737, 10.414], [0.341, 0.769, 11.024], [9.256, 2.443, 7.483], [2.486, 1.594, 8.923], [1.278, 4.797, 16.48], [8.118, 1.306, 7.372], [9.482, 0.789, 10.139], [5.895, 7.588, 10.712], [5.619, 5.34, 8.47], [4.305, 0.977, 11.054], [3.134, 0.503, 9.988], [5.306, 5.687, 12.578], [3.418, 9.474, 7.453], [2.201, 6.346, 18.48], [8.483, 7.932, 8.397], [9.369, 3.976, 20.2], [4.455, 5.193, 5.902], [5.246, 6.572, 5.539], [1.819, 4.564, 6.266], [5.568, 1.398, 12.086], [4.248, 5.209, 7.56], [0.932, 6.008, 17.574], [0.546, 3.827, 10.454], [9.993, 7.872, 13.585], [9.737, 4.495, 11.1], [0.328, 7.123, 8.862], [10.378, 10.205, 12.265], [0.068, 3.97, 15.535], [3.454, 6.824, 11.051], [0.644, 3.569, 8.77], [4.739, 2.2, 7.616], [10.146, 8.079, 6.488], [4.772, 8.794, 6.877], [7.445, 7.962, 10.951], [6.522, 4.073, 7.951], [7.016, 1.912, 6.338], [3.622, 9.763, 9.056], [6.17, 6.789, 7.998], [7.013, 1.383, 11.285], [5.922, 2.996, 6.86], [5.887, 7.631, 6.624], [7.851, 0.592, 10.161], [8.675, 8.676, 6.972], [10.165, 5.148, 14.507], [8.685, 10.321, 7.021], [0.743, 2.336, 11.216], [0.257, 4.085, 6.163], [2.465, 3.141, 6.787], [0.991, 7.538, 11.542], [2.119, 8.528, 7.306], [7.323, 1.287, 8.787], [10.026, 3.853, 7.616], [3.101, 0.407, 6.72], [5.366, 3.873, 5.6], [4.97, 6.332, 11.121], [0.922, 7.451, 7.369], [5.787, 4.317, 13.355], [1.739, 4.901, 10.801], [9.201, 5.213, 8.017], [2.066, 6.246, 11.674], [5.328, 5.185, 10.03], [3.167, 1.871, 7.468], [7.318, 8.254, 6.134], [9.764, 2.388, 24.272], [8.409, 9.392, 25.732], [3.158, 5.888, 25.742], [8.408, 5.887, 25.734], [9.777, 5.887, 24.265], [7.107, 4.135, 25.371], [9.776, 9.389, 24.263], [7.108, 5.733, 21.359], [6.301, 4.042, 18.155], [7.163, 9.422, 21.146], [1.862, 7.637, 25.372], [7.114, 7.638, 25.363], [1.984, 6.192, 21.366], [8.35, 0.652, 23.782], [5.959, 2.39, 25.8], [0.149, 2.332, 20.232], [8.236, 7.616, 21.391], [3.1, 4.13, 23.791], [0.954, 1.837, 18.472], [1.854, 0.64, 25.379], [9.529, 2.306, 22.156], [4.409, 9.45, 22.17], [9.996, 7.692, 20.226], [0.335, 7.273, 16.742], [2.548, 0.639, 18.162], [0.706, 2.388, 25.801], [5.629, 4.136, 23.987], [5.3, 2.448, 18.942], [3.231, 4.274, 21.615], [4.524, 5.888, 24.269], [0.381, 4.135, 23.989], [5.969, 5.893, 25.792], [1.355, 0.946, 21.087], [7.457, 6.189, 16.273], [3.113, 7.64, 23.788], [5.628, 0.642, 23.987], [4.512, 2.389, 24.278], [3.932, 2.403, 22.184], [3.236, 0.546, 21.671], [4.387, 5.901, 22.149], [5.97, 9.386, 25.793], [9.54, 9.427, 22.13], [5.639, 7.64, 23.975], [1.916, 10.431, 16.473], [7.107, 0.641, 25.37], [1.435, 3.84, 20.743], [4.524, 9.39, 24.271], [0.438, 9.546, 20.547], [3.15, 2.391, 25.76], [3.356, 7.68, 21.67], [8.351, 4.129, 23.783], [8.074, 4.001, 21.717], [0.717, 5.892, 25.796], [1.922, 9.111, 21.743], [3.158, 9.391, 25.743], [7.008, 2.353, 21.34], [0.38, 0.642, 23.988], [3.099, 0.652, 23.792], [3.395, 8.002, 17.939], [1.884, 9.369, 19.012], [1.856, 4.135, 25.378], [8.401, 2.39, 25.751], [9.57, 5.864, 22.099], [0.391, 7.639, 23.979], [6.779, 1.717, 16.028], [8.364, 7.64, 23.778], [8.128, 0.656, 21.628], [0.269, 5.634, 20.505], [3.956, 2.192, 17.394], [0.716, 9.385, 25.794], [4.443, 4.047, 20.054], [9.436, 0.589, 20.039], [10.188, 5.618, 18.513], [6.245, 9.378, 19.014], [7.69, 7.824, 12.537], [1.052, 2.817, 14.964], [8.509, 0.904, 17.067], [6.696, 1.046, 18.806], [1.738, 9.065, 13.678], [3.398, 1.471, 14.658], [8.002, 9.376, 17.626], [7.878, 9.637, 13.902], [3.183, 3.287, 15.586], [5.718, 5.86, 19.522], [5.095, 4.437, 14.871], [8.697, 7.337, 17.64], [4.358, 9.806, 17.614], [4.305, 7.764, 19.893], [5.251, 7.159, 17.707], [3.282, 7.394, 15.987], [2.209, 5.892, 13.228], [1.165, 0.565, 14.68], [5.52, 7.019, 15.583], [7.424, 7.384, 19.488], [7.228, 3.988, 16.101], [9.389, 0.18, 15.144], [6.278, 8.972, 15.156], [5.89, 0.412, 13.329], [5.079, 0.39, 15.56], [1.421, 7.098, 14.818], [3.949, 0.989, 19.823], [9.012, 5.784, 12.737]]}, "structure_after_r2SCAN": {"cell_angstrom": [10.5, 10.5, 31.0], "elements": "O Si O O O O Si O O O Si O O O Si O O Si O Si O Si O O O Si O Si Si O Si Si O O O O Si O O O O O Si O O O O O Si Si Si Si O O O O O O O O Si O O Si Si Si O O Si O Si O Hf O O O Hf Hf Hf O O O Hf Hf O O O Hf Hf O O Hf O O O O Hf O O Hf Hf Hf O O O O O O Hf O Hf O O O O O Hf O Hf Hf O Hf O Hf O O O O O O Hf O Hf O O O O O Hf Hf O O O O O Tb O O Tb O O O O Tb Tb Tb O Tb O O O O O Tb Tb O Tb O O O Tb Tb O Tb", "tags": "101011110110010110111010100010111101110000100001001010100100000101101100222222211122122112121111122112221122211121212121212121212211221212111211111111111111111111111111111111", "positions_angstrom": [[5.287, 2.95, 12.43], [9.276, 6.598, 8.916], [1.745, -0.0, 10.692], [2.996, 5.014, 5.199], [7.39, 4.333, 13.488], [9.354, 3.197, 16.163], [0.552, 8.59, 12.558], [7.64, 9.49, 10.401], [1.563, 6.036, 6.93], [8.492, 6.746, 10.405], [0.33, 0.733, 11.002], [9.256, 2.443, 7.483], [2.486, 1.594, 8.923], [1.313, 4.624, 16.299], [8.118, 1.306, 7.372], [9.48, 0.764, 10.106], [5.898, 7.595, 10.693], [5.619, 5.34, 8.47], [4.305, 0.954, 11.006], [3.126, 0.498, 9.976], [5.354, 5.691, 12.558], [3.418, 9.474, 7.453], [2.185, 6.094, 18.391], [8.483, 7.932, 8.397], [9.441, 3.666, 19.967], [4.455, 5.193, 5.902], [5.246, 6.572, 5.539], [1.819, 4.564, 6.266], [5.545, 1.373, 12.038], [4.248, 5.209, 7.56], [0.95, 5.796, 17.42], [0.552, 3.794, 10.44], [10.02, 7.767, 13.499], [9.75, 4.512, 11.02], [0.328, 7.123, 8.862], [10.381, 10.12, 12.201], [0.087, 3.842, 15.351], [3.473, 6.785, 10.987], [0.644, 3.569, 8.77], [4.739, 2.2, 7.616], [10.146, 8.079, 6.488], [4.772, 8.794, 6.877], [7.444, 7.976, 10.949], [6.522, 4.073, 7.951], [7.016, 1.912, 6.338], [3.622, 9.763, 9.056], [6.17, 6.789, 7.998], [7.027, 1.365, 11.29], [5.922, 2.996, 6.86], [5.887, 7.631, 6.624], [7.852, 0.586, 10.155], [8.675, 8.676, 6.972], [10.205, 5.061, 14.364], [8.685, 10.321, 7.021], [0.706, 2.303, 11.21], [0.257, 4.085, 6.163], [2.465, 3.141, 6.787], [1.011, 7.413, 11.487], [2.119, 8.528, 7.306], [7.323, 1.287, 8.787], [10.026, 3.853, 7.616], [3.101, 0.407, 6.72], [5.366, 3.873, 5.6], [4.994, 6.33, 11.102], [0.922, 7.451, 7.369], [5.802, 4.252, 13.238], [1.794, 4.811, 10.748], [9.201, 5.213, 8.017], [2.113, 6.149, 11.62], [5.365, 5.17, 10.03], [3.167, 1.871, 7.468], [7.318, 8.254, 6.134], [9.849, 2.071, 24.038], [8.494, 9.075, 25.498], [3.243, 5.571, 25.508], [8.494, 5.57, 25.5], [9.862, 5.57, 24.031], [7.192, 3.818, 25.137], [9.861, 9.072, 24.03], [7.2, 5.429, 21.162], [6.352, 3.8, 17.976], [7.239, 9.122, 20.968], [1.947, 7.32, 25.138], [7.199, 7.321, 25.13], [2.037, 5.843, 21.215], [8.435, 0.335, 23.548], [6.044, 2.073, 25.566], [0.211, 2.032, 19.988], [8.318, 7.316, 21.18], [3.185, 3.813, 23.557], [0.907, 1.513, 18.178], [1.939, 0.323, 25.145], [9.632, 1.988, 21.914], [4.463, 9.136, 21.937], [10.056, 7.39, 20.0], [0.384, 7.099, 16.637], [2.578, 0.385, 17.983], [0.791, 2.071, 25.568], [5.714, 3.818, 23.753], [5.33, 2.184, 18.684], [3.285, 3.952, 21.392], [4.609, 5.571, 24.036], [0.466, 3.818, 23.755], [6.054, 5.576, 25.558], [1.434, 0.637, 20.792], [7.485, 5.991, 16.012], [3.198, 7.323, 23.554], [5.713, 0.325, 23.754], [4.597, 2.072, 24.045], [4.001, 2.084, 21.96], [3.298, 0.235, 21.443], [4.471, 5.578, 21.889], [6.055, 9.069, 25.56], [9.626, 9.134, 21.9], [5.724, 7.322, 23.742], [2.249, 10.258, 16.175], [7.192, 0.324, 25.137], [1.524, 3.527, 20.434], [4.609, 9.073, 24.038], [0.478, 9.243, 20.301], [3.235, 2.074, 25.526], [3.385, 7.354, 21.469], [8.436, 3.812, 23.549], [8.164, 3.7, 21.499], [0.802, 5.574, 25.562], [1.979, 8.801, 21.47], [3.243, 9.074, 25.51], [7.096, 2.057, 21.179], [0.465, 0.325, 23.754], [3.184, 0.335, 23.559], [3.43, 7.745, 17.797], [1.877, 9.095, 18.73], [1.941, 3.818, 25.144], [8.486, 2.073, 25.517], [9.667, 5.544, 21.868], [0.476, 7.322, 23.745], [6.777, 1.445, 15.914], [8.449, 7.323, 23.544], [8.196, 0.357, 21.409], [0.353, 5.321, 20.264], [3.989, 1.934, 17.139], [0.801, 9.068, 25.561], [4.48, 3.714, 19.827], [9.479, 0.288, 19.779], [10.187, 5.336, 18.292], [6.263, 9.083, 18.841], [7.683, 7.855, 12.528], [1.05, 2.71, 14.729], [8.535, 0.682, 17.056], [6.74, 0.782, 18.678], [1.775, 8.954, 13.545], [3.377, 1.433, 14.368], [8.009, 9.119, 17.442], [7.778, 9.687, 13.911], [3.187, 3.202, 15.374], [5.749, 5.582, 19.38], [5.131, 4.312, 14.748], [8.703, 7.076, 17.441], [4.383, 9.538, 17.524], [4.334, 7.475, 19.709], [5.307, 6.918, 17.537], [3.295, 7.157, 15.865], [2.322, 5.747, 13.151], [1.179, 0.464, 14.527], [5.529, 6.839, 15.388], [7.466, 7.106, 19.306], [7.246, 3.754, 15.919], [9.451, 0.059, 15.102], [6.176, 8.862, 15.05], [5.84, 0.385, 13.27], [4.908, 0.226, 15.467], [1.433, 6.977, 14.69], [3.983, 0.74, 19.593], [8.978, 5.756, 12.686]]}, "notes_on_the_results": {"known_limit": "Where our DFT code holds a lanthanide's 4f shell in the core, it uses pslibrary's PAW files with an added f projector. That projector was set by agreement with VASP, so a repeat in VASP isn't wholly independent. "}, "run_times": ["melt and quench of 2 cells with the learned potential PET-MAD, 64 runs (174 atoms): 2,714 to 5,619 s each on 4 vCPUs (AMD EPYC, Intel Xeon).", "r²SCAN relaxation in our DFT code, 128 runs (174 atoms): 144 to 793 s each on 16 vCPUs (AMD EPYC, Intel Xeon).", "HSE06 single point in our DFT code, 4 runs (174 atoms): 538 to 1,112 s each on 16 vCPUs (AMD EPYC, Intel Xeon)."]}